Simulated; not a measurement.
{"material": "amorphous PTaO₅ on 4H-SiC", "family": "amorphous insulators on GaN and silicon carbide", "design": {"channel": "4H-SiC", "host": "P", "guest": "Ta", "share": 0.5, "nitrogen": 0}, "what": "band alignment of amorphous PTaO₅ on 4H-SiC(0001)", "method": "The line-up is the mean of 10 stacks in r²SCAN, and the insulator's edges are the median of 6 vibrating cells in dielectric-dependent PBE0. All were quenched with the learned potential PET-MAD. The channel's edges are HSE06's, with spin–orbit coupling. The code is our DFT code, but for the channel's lattice and spin–orbit shift and the permittivity, which are VASP's. The interfaces are abrupt, with no interlayer. A stack has a gap if r²SCAN gives it over 0.3 eV at its one k-point. The others are averaged in, and the barriers are unsound if they are the majority. The optical permittivity is from r²SCAN in VASP.", "check_against_measurements": {"summary": "Barriers for holes were compared with 18 photoemission values from three groups, mostly of simple oxides on GaN. A change of insulator within one group's values was 0.63 eV off, against 1.03 eV for predicting no change, but among the metal oxides alone it was hardly better than predicting no change. Barriers for electrons failed the same check (1.6 eV off, no better than no change), and oxynitrides, the interface's own dipole and the other properties are unchecked.", "properties": {"barrier for holes": {"bar": "missed, with an error in a change of 0.63 eV, where 0.5 was allowed and predicting no change gives 1.03", "least_change_taken_as_resolved": "0.65 eV"}}, "failed": {"barrier for electrons": "an error in a change of 1.63 eV, against a bar of 0.50 and 1.60 for predicting no change"}}, "known_limit": "Against 12 measured cases on GaN and SiC, ten of this method's conduction edges were within about 0.8 eV, as often high as low. MgO's was about 3 eV too low, and that of an oxide of Al and Ti 1.5 eV too high. So a change in the barrier for electrons between insulators was no better than predicting none.", "caveats": ["By our own rule, a cell is partly crystallised if its cations' strongest Bragg peak is over half a perfect crystal's. Glassy ones have 0.15 to 0.4 of it, and some lie between.", "The hybrid's gaps of these glasses can miss those of real films by about 2 eV either way. Silica's is 9.9 eV against a measured 8.9 (Afanas'ev and Stesmans, 2000), and MgO's barriers on GaN are 2.3 eV for holes and 0.1 for electrons, against a measured 1.2 and 2.8 (Supardan and colleagues, 2019)."], "percent_of_stacks_with_a_gap": 100.0, "channel_gap_ev": 3.137, "values": {"electron_barrier_ev": 1.472, "hole_barrier_ev": 1.796, "insulator_gap_ev": 6.405, "density_g_cm3": 4.313, "optical_permittivity": 2.86}, "standard_errors_of_sampling": {"electron_barrier_ev": 0.142, "hole_barrier_ev": 0.173, "insulator_gap_ev": 0.186, "density_g_cm3": 0.103, "optical_permittivity": 0.052}, "partly_crystallised_but_counted_with_the_rest": {"stacks": "0 of 10", "cells_of_the_glass": "0 of 6"}, "definitions": "The barrier for holes is the channel's valence edge less the insulator's, and that for electrons is the insulator's conduction edge less the channel's. By our own rule, the glass's valence edge passes over one filled level for every 20 anions, which in oxides usually puts it 0.2 to 0.7 eV under the highest, and with nitrogen can put it further. Its conduction edge passes over up to as many empty levels that are spread over fewer than ten atoms.", "run_times": ["r²SCAN and HSE06 on the channel's crystal in our DFT code (8 atoms): 8 s on 16 vCPUs (Intel Xeon).", "melt, quench and vibrations of the glass with PET-MAD, 6 runs (105 atoms): 805 to 1,474 s each on 4 vCPUs (AMD EPYC, Intel Xeon).", "r²SCAN relaxation of the glass in our DFT code, 6 runs (105 atoms): 225 to 546 s each on 16 vCPUs (AMD EPYC, Intel Xeon).", "levels of the glass in our DFT code, once with HSE06 and twice with dielectric-dependent PBE0, 6 runs (105 atoms): 241 to 330 s each on 16 vCPUs (AMD EPYC).", "melt and quench of the insulator on the channel with PET-MAD, 10 runs (278 atoms): 673 to 1,725 s each on 16 vCPUs (AMD EPYC, Intel Xeon).", "r²SCAN relaxation of the stack in our DFT code, 10 runs (374 atoms): 181 to 528 s each on 16 vCPUs (AMD EPYC, Intel Xeon)."]}